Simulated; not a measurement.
{"series": "Capture at the (+2/+1) level of H_i in zinc-blende GaAs, alone and with a neighbouring defect", "what_changes": "the neighbour", "about": "These values are gathered from the members' own records, and the series may have further members that aren't given here. A pair of members is compared in the methods that have both. The methods disagree on it if two put it in opposite orders, each by more than any stated margin, and it's otherwise too close to tell if one is within that margin. Signs are counted likewise. A percentage is null where the mean size is within the margin. Agreement between methods doesn't show that they're right.", "quantities": [{"quantity": "the level above the valence band, in eV", "methods_and_checks": ["DFT, in supercells of 120 to 224 sites, with the screened hybrid HSE06, r²SCAN with 1/ε∞ of exact exchange (DD-r²SCAN), the middle-range hybrid HISS and plain r²SCAN. Each has its own band edges and its own curves, along the line between the two charges' minima. A small v is a vacancy. HSE06's levels passed their lab check, missing 55 measured ones, mostly in Si, Ge and GaN, by 0.13 eV on average (10% of the gap), while HISS's and r²SCAN's failed it. HSE06's differences within a host missed by 0.14 eV, nearly their own mean size, its only three in oxides were about 0.4 eV too shallow, and no gate oxide or silicon nitride was checked."], "members": [{"member": "v_As–H_i", "note": "+1 is never the stable charge. Its own record has further notes.", "HSE06": 0.8, "DD-r²SCAN": 0.74, "HISS": 1.0}, {"member": "O_As–H_i", "note": "+1 is never the stable charge. Its own record has further notes.", "HSE06": 0.57, "HISS": 0.75, "r²SCAN": 0.27}, {"member": "Se_As–H_i", "note": "+1 is never the stable charge. Its own record has further notes.", "HSE06": 0.97, "DD-r²SCAN": 0.91, "HISS": 1.15, "r²SCAN": 0.7}, {"member": "Sn_Ga–H_i", "note": "+1 is never the stable charge. Its own record has further notes.", "HSE06": 0.77, "DD-r²SCAN": 0.74, "HISS": 1.03}, {"member": "Te_As–H_i", "note": "+1 is never the stable charge. Its own record has further notes.", "HSE06": 1.01, "HISS": 1.19, "r²SCAN": 0.74}]}, {"quantity": "the mean of the two charges' relaxation energies, in eV", "methods_and_checks": ["DFT, in supercells of 120 to 224 sites, with the screened hybrid HSE06, r²SCAN with 1/ε∞ of exact exchange (DD-r²SCAN), the middle-range hybrid HISS and plain r²SCAN. Each has its own band edges and its own curves, along the line between the two charges' minima. A small v is a vacancy. These missed their lab check: 20 in HSE06, mostly in GaN, were too large by 0.17 eV on average (53% of their mean), as an offset and not a factor, though changes within a host were good to 28%."], "members": [{"member": "v_As–H_i", "note": "+1 is never the stable charge. Its own record has further notes."}, {"member": "O_As–H_i", "note": "+1 is never the stable charge. Its own record has further notes."}, {"member": "Se_As–H_i", "note": "+1 is never the stable charge. Its own record has further notes. r²SCAN's rests on an extended curve."}, {"member": "Sn_Ga–H_i", "note": "+1 is never the stable charge. Its own record has further notes. HSE06's, DD-r²SCAN's and r²SCAN's rest on an extended curve."}, {"member": "Te_As–H_i", "note": "+1 is never the stable charge. Its own record has further notes. r²SCAN's rests on an extended curve."}]}, {"quantity": "the classical barrier to capturing an electron, in eV, where the level is in the gap and the curves give one under 2.5", "methods_and_checks": ["DFT, in supercells of 120 to 224 sites, with the screened hybrid HSE06, r²SCAN with 1/ε∞ of exact exchange (DD-r²SCAN), the middle-range hybrid HISS and plain r²SCAN. Each has its own band edges and its own curves, along the line between the two charges' minima. A small v is a vacancy. These missed their lab check: half of 16 in HSE06 were 0.12 to 2.3 eV where the measured activation energy is under 0.09, so a high one doesn't show that the real capture is slow."], "members": [{"member": "v_As–H_i", "note": "+1 is never the stable charge. Its own record has further notes.", "r²SCAN": 0.01}, {"member": "O_As–H_i", "note": "+1 is never the stable charge. Its own record has further notes. HSE06's is not found, as the level stops moving."}, {"member": "Se_As–H_i", "note": "+1 is never the stable charge. Its own record has further notes. HSE06's, DD-r²SCAN's, HISS's and r²SCAN's rest on an extended curve.", "HSE06": 0.01, "DD-r²SCAN": 0.03, "HISS": 0.06, "r²SCAN": 0.0}, {"member": "Sn_Ga–H_i", "note": "+1 is never the stable charge. Its own record has further notes. HSE06's, DD-r²SCAN's, HISS's and r²SCAN's rest on an extended curve."}, {"member": "Te_As–H_i", "note": "+1 is never the stable charge. Its own record has further notes. HSE06's, DD-r²SCAN's, HISS's and r²SCAN's rest on an extended curve.", "HSE06": 0.0, "DD-r²SCAN": 0.02, "HISS": 0.06, "r²SCAN": 0.0}]}, {"quantity": "the classical barrier to capturing a hole, in eV, where the level is in the gap and the curves give one under 2.5", "methods_and_checks": ["DFT, in supercells of 120 to 224 sites, with the screened hybrid HSE06, r²SCAN with 1/ε∞ of exact exchange (DD-r²SCAN), the middle-range hybrid HISS and plain r²SCAN. Each has its own band edges and its own curves, along the line between the two charges' minima. A small v is a vacancy. These missed their lab check: half of 16 in HSE06 were 0.12 to 2.3 eV where the measured activation energy is under 0.09, so a high one doesn't show that the real capture is slow."], "members": [{"member": "v_As–H_i", "note": "+1 is never the stable charge. Its own record has further notes. DD-r²SCAN's rests on an extended curve.", "HSE06": 0.04, "DD-r²SCAN": 0.02, "HISS": 0.09, "r²SCAN": 0.0}, {"member": "O_As–H_i", "note": "+1 is never the stable charge. Its own record has further notes.", "HSE06": 0.0, "DD-r²SCAN": 0.0, "HISS": 0.02, "r²SCAN": 0.05}, {"member": "Se_As–H_i", "note": "+1 is never the stable charge. Its own record has further notes."}, {"member": "Sn_Ga–H_i", "note": "+1 is never the stable charge. Its own record has further notes."}, {"member": "Te_As–H_i", "note": "+1 is never the stable charge. Its own record has further notes."}]}]}